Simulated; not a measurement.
{"formula": "Sr3Au2Al4", "space_group": "C2/m", "property": "Mössbauer parameters", "of": {"nucleus": "197Au"}, "method": {"name": "r²SCAN", "program": "dft", "known_error": "Those of linear gold(I) were 11 to 38% too small, and those of square-planar gold(III) up to 1.9 mm/s off, most of all where the measured one is near zero."}, "notes": ["Spin–orbit coupling is left out, which can move the gradients at and beside Au. In our tests it moved some heavy elements' by next to nothing, and Bi's in Bi₂Se₃ by over half.", "The line was fitted to shifts from −1.47 to +2.45 mm/s, so one outside that range may be further off."], "structure": {"cell": {"a": 11.857, "b": 4.43, "c": 9.442, "beta": 108.5}, "sites": [["Sr", "2a", 0, 0, 0], ["Sr", "4i", 0.4008, 0, 0.3093], ["Au", "4i", 0.3222, 0, 0.695], ["Al", "4i", 0.1565, 0, 0.4315], ["Al", "4i", 0.2706, 0, 0.9366]], "relaxed_in": "r²SCAN", "starting_structure": "a calculated one from the Alexandria database"}, "values": {"sites": {"Au": {"isomer_shift_mm_per_s": null, "quadrupole_splitting_mm_per_s": -1.45, "Vzz_1e21_V_per_m2": -12.8, "asymmetry": 0.65, "Vzz_axis": "towards a neighbouring Al"}}}, "ground_state": {"method": "r²SCAN", "program": "dft", "energy_above_hull_meV_per_atom": 39, "magnetic_order": "none"}, "notes_on_the_results": {"notes": ["The parameters are for atoms at rest. Velocities are for the γ ray of 77.3 keV. The splitting has the sign of eQVzz, for the ground level's tabulated quadrupole moment Q of +547 mb (Stone, IAEA, INDC(NDS)-0833, 2021).", "At Au the isomer shift comes out as +5.47 mm/s.", "By Löwdin's projections in the DFT code, Au's d orbitals hold 9.57 electrons, and dxy + dx²−y² − (dxz + dyz)/2 − dz² is +0.04, with z along the axis of Vzz. These counts move charge from anions to cations, so they compare only between sites with like neighbours, and to about 0.03 electron. A positive imbalance makes Vzz more positive, but uneven p orbitals, which aren't counted, often outweigh it.", "The isomer shift is against a source in Pt, from the density at the nucleus by a straight line that is fitted to the measured shifts of 12 sites. It misses those by nearly a fifth of their range, so the shift isn't given as a value."]}, "run_times": {"this_property": ["r²SCAN single point with electric field gradients (9 atoms, 1,800 k-points): 38 s on 16 vCPUs (Intel Xeon).", "r²SCAN single point with electric field gradients on a coarser k-mesh as a check (9 atoms, 810 k-points): 79 s on 4 vCPUs (Intel Xeon).", "r²SCAN single point (9 atoms, 480 k-points): 16 s on 16 vCPUs (AMD EPYC).", "Together these used 20 vCPU-minutes."]}}